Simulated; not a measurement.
{"formula": "C13H12ClNO", "space_group": "P-1", "property": "spin–orbit splittings at the band edges", "method": {"name": "r²SCAN with spin–orbit coupling", "program": "dft", "known_error": "In our tests on 11 semiconductors with no atom heavier than tellurium, r²SCAN's split-off energies were typically 5% under the measured ones (in Carrier and Wei, arXiv:cond-mat/0403409), while its gaps are usually too narrow, and its spin splittings have had only one test against measurement (Sakano et al., arXiv:1205.3005)."}, "notes": ["The bands, and so the gap, were made self-consistent with spin–orbit coupling, with no atom moved.", "The crystal has an inversion, which with time reversal keeps every level twofold, so no band's spins are split.", "Coordinates of k are in the reciprocal axes of the conventional cell.", "The remaining notes are on the crystal's structure and ground state.", "In a crystal of molecules, the gap in r²SCAN+rVV10 was typically 35 to 45% narrower than by G₀W₀ in our tests."], "values": {"r²SCAN_gap_without_the_coupling_eV": 3.59, "r²SCAN_gap_with_the_coupling_eV": 3.59, "valence_top_at": "near k = (−0.15, 0.06, 0.15)", "conduction_bottom_at": "zone-boundary point k = (0.5, 0, 0.5)", "valence_spin_splitting_meV": 0, "valence_spin_splitting_coefficient_α_eV_Å": 0, "conduction_spin_splitting_meV": 0, "conduction_spin_splitting_coefficient_α_eV_Å": 0}, "structure": {"cell": {"a": 5.487, "b": 7.69, "c": 12.9, "alpha": 84.05, "beta": 89.05, "gamma": 87.74}, "sites": [["C", "2i", 0.0263, 0.2243, 0.3973], ["C", "2i", 0.0971, 0.7917, 0.8093], ["C", "2i", 0.1175, 0.125, 0.2307], ["C", "2i", 0.1803, 0.1334, 0.3335], ["C", "2i", 0.1893, 0.6948, 0.6402], ["C", "2i", 0.2057, 0.6209, 0.1482], ["C", "2i", 0.2285, 0.6316, 0.2543], ["C", "2i", 0.2505, 0.7017, 0.7439], ["C", "2i", 0.3422, 0.6841, 0.9619], ["C", "2i", 0.3678, 0.7014, 0.0759], ["C", "2i", 0.4148, 0.197, 0.7809], ["C", "2i", 0.4201, 0.7221, 0.2894], ["C", "2i", 0.4427, 0.2048, 0.8878], ["H", "2i", -0.0004, 0.807, 0.9598], ["H", "2i", 0.0584, 0.5482, 0.1205], ["H", "2i", 0.0996, 0.5687, 0.3089], ["H", "2i", 0.2352, 0.0523, 0.1807], ["H", "2i", 0.2323, 0.0127, 0.9342], ["H", "2i", 0.3076, 0.6235, 0.59], ["H", "2i", 0.2637, 0.1272, 0.754], ["H", "2i", 0.2975, 0.5492, 0.951], ["H", "2i", 0.3476, 0.0698, 0.3639], ["H", "2i", 0.4176, 0.635, 0.7721], ["H", "2i", 0.4407, 0.7302, 0.3721], ["H", "2i", 0.5149, 0.7099, 0.9211], ["O", "2i", 0.2866, 0.1251, 0.9588], ["N", "2i", 0.154, 0.8069, 0.9143], ["Cl", "2i", 0.1083, 0.2393, 0.5257]], "relaxed_in": "r²SCAN+rVV10", "starting_structure": "a measured one from the Crystallography Open Database"}, "ground_state": {"method": "r²SCAN+rVV10", "program": "dft", "energy_above_hull_meV_per_atom": 221, "magnetic_order": "none"}, "notes_on_the_results": {"notes": ["Without the coupling, neither edge is a threefold level that lies clear of the other bands, so no split-off energy is given.", "The remaining notes are on the crystal's structure and ground state.", "Its volume ends 6% smaller than in the measured structure from which it began. The calculation leaves out thermal and zero-point expansion."]}, "run_times": {"this_property": ["r²SCAN single point, 2 runs (56 atoms): 10 s (18 k-points) and 24 s (80 k-points) on 16 vCPUs (Intel Xeon).", "r²SCAN single point with band energies, 3 runs (56 atoms, 18 k-points): from 10 s (bands at 15 k-points) to 38 s (bands at 109 k-points) on 16 vCPUs (Intel Xeon), summing to 65 s.", "r²SCAN+SOC single point with band energies (56 atoms, 18 k-points, with a search for the band edges over many further k-points): 22 s on 16 vCPUs (AMD EPYC).", "Together these used 32 vCPU-minutes."]}}